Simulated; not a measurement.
{"formula": "La3Si6N11", "space_group": "P4bm", "property": "spontaneous polarisation and its reversal", "method": {"name": "r²SCAN, by the Berry phase along a path from a relaxed non-polar structure, at 0 K", "program": "The DFT code, with our own scripts for that structure, the path, the branch and the barrier", "known_error": "No measurement tests this route's polarisation, but those of 22 ferroelectric phases were typically 28% from the measured ones in our tests."}, "notes": ["The polarisation by this route is the change from the reference, a non-polar structure halfway to the reversed crystal, on the one branch that the Berry phase follows over 12 points of a path from there to the crystal, which are interpolated and not relaxed. It is the charge that this route carries, and one that moves other atoms, or turns whole molecules, can give another size or the opposite sign.", "The reference was relaxed with its symmetry held, and is given with its own axes, origin and order of sites.", "The shifts of the crystal's sites run from the reference to the crystal, and are measured from the mean of the N atoms.", "The reference is the top of the path. Another route could be easier.", "The ideal field comes from the path's steepest slope of the energy against the polarisation, with the whole crystal turning over at once. Real crystals switch at far lower fields, by moving the walls between domains, if they don't break down first.", "Of three far references that were found, DFT was given only the one that a learned potential, PET-OMat, chose after relaxing each itself. No value here is the potential's.", "References were sought only in the crystal's primitive cell. An antipolar order that needs a larger cell wasn't tried, and could lie far lower, even below the crystal.", "The remaining notes are on the crystal's structure and ground state.", "The gap in r²SCAN is typically 20 to 30% too narrow, by our tests."], "caution": "Some of these results are doubtful; see the notes after them.", "values": {"spontaneous_polarisation_μC_per_cm2": null, "switching_barrier_upper_bound_meV_per_atom": 290, "polar_well_depth_upper_bound_meV_per_atom": 290, "ideal_switching_field_upper_bound_MV_per_cm": 51.3, "polarisation_by_this_route_μC_per_cm2": 138, "its_components_along_the_axes_μC_per_cm2": {"c": -138}, "quanta_between_branches_μC_per_cm2": {"c": 15.4}, "shifts_along_the_polarisation_Å": {"La1": 0.77, "La2": 0.71, "Si1": 0.56, "Si2": 0.61, "N1": 0.44, "N2": -0.19, "N3": -0.11, "N4": 0.09}, "reference_band_gap_eV": 1.66, "reference_energy_above_the_crystal_meV_per_atom": 290, "reference_structure": {"space_group": "P4/mbm", "cell": {"a": 10.618, "c": 4.052}, "sites": [["La", "2a", 0, 0, 0], ["La", "4g", 0.1803, 0.6803, 0], ["Si", "4g", 0.3893, 0.8893, 0], ["Si", "8j", 0.0713, 0.213, 0.5], ["N", "2d", 0, 0.5, 0], ["N", "4h", 0.3648, 0.8648, 0.5], ["N", "8i", 0.0696, 0.2333, 0], ["N", "8j", 0.0877, 0.8246, 0.5]]}}, "structure": {"cell": {"a": 10.197, "c": 4.85}, "sites": [["La", "2a", 0, 0, 0], ["La", "4c", 0.181, 0.681, 0.0132], ["Si", "4c", 0.3833, 0.8833, 0.0442], ["Si", "8d", 0.0783, 0.2094, 0.5344], ["N", "2b", 0.5, 0, 0.0696], ["N", "4c", 0.3463, 0.8463, 0.6981], ["N", "8d", 0.0744, 0.233, 0.1817], ["N", "8d", 0.0799, 0.822, 0.6406]], "relaxed_in": "r²SCAN", "starting_structure": "a measured one from the Crystallography Open Database"}, "ground_state": {"method": "r²SCAN", "program": "dft", "energy_above_hull_meV_per_atom": 0, "magnetic_order": "none"}, "notes_on_the_results": {"notes": ["The polarisation is given as this route's and not as the crystal's, since the route breaks covalent bonds of N and Si, and so doesn't show that a field could reverse the crystal.", "The path has a gap at every point that was calculated.", "Another reference, in space group P2_1/c, lies 302 meV per atom above the crystal. Its unrelaxed path's barrier is 747 meV per atom. By that route the polarisation would be 46.6 μC/cm² along +c, since other atoms end in other places, and so more or less charge is carried across the crystal.", "The search went on to far references, which take a large shear, or a shift of over 1.2 Å for some atom or 0.56 Å as a root mean square. Their paths' values are printed only for comparison, since a real crystal may well not switch by so long a route.", "A far one, in space group P2/c, lies 341 meV per atom above the crystal. Its unrelaxed path's barrier is 719 meV per atom, and it carries 30.4 μC/cm²."]}, "run_times": {"this_property": ["r²SCAN relaxation, 6 runs (40 atoms): from 8 s (24 k-points, 2 steps) to 33 s (20 k-points, 14 steps) on 16 vCPUs (AMD EPYC), summing to 1.8 min.", "r²SCAN single point, 3 runs (40 atoms): from 12 s (80 k-points) to 20 s (72 k-points) on 16 vCPUs (AMD EPYC), summing to 51 s.", "r²SCAN single point with band energies, 4 runs (40 atoms): from 10 s (16 k-points, bands at 10 k-points) to 27 s (16 k-points, bands at 69 k-points) on 16 vCPUs (AMD EPYC), summing to 77 s.", "r²SCAN single point with band energies, 3 runs (40 atoms): from 16 s (24 k-points, bands at 3 k-points) to 4.5 min (20 k-points, bands at 53 k-points) on 4 vCPUs, summing to 6.7 min.", "r²SCAN single point with Berry-phase polarisation, 26 runs (40 atoms): from 59 s (72 k-points) to 3.1 min (63 k-points) on 16 vCPUs (AMD EPYC), summing to 44 min.", "r²SCAN single point with Berry-phase polarisation, 15 runs (40 atoms): from 3.5 min to 13 min (both of those: 45 k-points) on 4 vCPUs, summing to 2.0 h.", "The learned potential PET-OMat, screening of polarisation-switching paths (40 atoms, 3 paths): 62 s on 4 vCPUs (AMD EPYC).", "Together these used 21 vCPU-hours."]}}